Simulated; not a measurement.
{"material": "amorphous Si₆₅Mg₃₅ oxynitride with 56% N", "family": "silicate glasses and oxynitrides", "design": {"base": "Si", "second": "Mg", "second_percent": 35, "third": null, "third_percent": 0, "fourth": null, "fourth_percent": 0, "nitrogen": 56}, "nominal_atomic_percent": {"Mg": 15.29, "N": 31.54, "O": 24.78, "Si": 28.4}, "method": "One cell of this glass, which learned potentials quenched from the melt and DFT then relaxed. One cell's values scatter about the glass's. Springs kept the hot anions from pairing. So fast a quench leaves more disorder than a real glass has, and the composition may really crystallise or unmix. VASP then calculated the cells in r²SCAN+rVV10 at one k-point, without spin. A cell counts as relaxed if no force is over 0.15 eV/Å. A learned potential proposes how the ions follow a strain or a field, and directions in which it slides are pinned. That can leave one cell's modulus a fifth too high. The moduli are Voigt's averages, an upper bound. Neighbours are counted within 1.32 times the cation's usual distance to its three nearest anions, and their means are over the cations. The mean bond length averages each kind of bond's median. The formation energy is from the elements' crystals and molecules, whose runs had their own cutoff and k-meshes, with no correction. The electrons' responses are plain r²SCAN's. The spectrum is of independent electrons on a finer mesh, with the empty bands raised by HSE06's shift. Tauc's line is fitted where α is 30,000 to 200,000 per cm, and no gap is given where it ends well below the cells' lowest transitions. The index is at 633 nm, from ε∞ in a finite field, with that spectrum's dispersion.", "check_against_measurements": {"summary": "Against measurements on dense films and bulk glasses of oxides and oxynitrides, this method's mean error, and its root-mean-square error in a change, were: density 1% low and 5% (45 cases); Young's modulus 18% low and 21% (29 cases); index 1% high and 3% (34 cases); dielectric constant κ 3% low and 37% (76 cases); Tauc gap 13% low and 23% (31 cases, and 1 with no value). Over amorphous materials of all sorts, they were 1% high and 2% for 50 bond lengths, and 1% high and 13% for 53 coordination numbers. No formation energy or thermal conductivity was compared.", "properties": {"density": {"bar": "met", "least_change_taken_as_resolved": "12%"}, "Young's modulus": {"bar": "missed, with an error in a change of 21% (23% among films), against a bar of 11% and 64% for predicting no change", "least_change_taken_as_resolved": "26%"}, "refractive index": {"bar": "missed, with an error in a change of 4.1% among films, against a bar of 3.5% and 19% for predicting no change", "least_change_taken_as_resolved": "7%"}, "dielectric constant κ": {"bar": "missed, with an error in a change of 37% (45% among films), against a bar of 15% and 90% for predicting no change", "least_change_taken_as_resolved": "57%"}, "Tauc gap": {"bar": "missed, with an error in a change of 23%, against a bar of 9% and 39% for predicting no change", "least_change_taken_as_resolved": "26%"}, "mean bond length": {"bar": "missed, with an error in a change of 2.7% among films, against a bar of 2% and 22% for predicting no change", "least_change_taken_as_resolved": "4%"}, "mean coordination number": {"bar": "missed, with an error in a change of 13% (15% among films), against a bar of 10% and 69% for predicting no change", "least_change_taken_as_resolved": "17%"}}}, "atoms_in_the_cell": {"Mg": 15, "N": 32, "O": 25, "Si": 29}, "density_g_per_cm3": 2.925, "youngs_modulus_gpa": 172.034, "mean_coordination": 4.25, "mean_bond_length_angstrom": 1.848, "formation_energy_ev_per_atom": -1.914, "static_dielectric_constant": 9.223, "refractive_index": 1.839, "tauc_gap_ev": 5.203, "bulk_modulus_gpa": 121.697, "shear_modulus_gpa": 68.03, "electronic_dielectric_constant": 3.303, "hse06_gap_between_levels_at_gamma_ev": 4.368, "failures": [], "structure_from_the_learned_potential": {"cubic_cell_side_angstrom": 10.484, "positions_angstrom": {"Mg": [[8.981, 9.339, 8.379], [6.029, 8.31, 3.388], [1.809, 3.387, 6.979], [7.022, 2.402, 7.744], [8.613, 5.1, 6.017], [3.575, 8.452, 9.612], [7.63, 7.878, 5.884], [8.935, 9.944, 3.653], [2.276, 5.255, 2.092], [10.443, 3.864, 3.598], [0.465, 7.49, 0.376], [1.208, 9.224, 8.538], [7.71, 8.107, 1.068], [4.103, 3.629, 9.593], [10.231, 10.44, 0.514]], "N": [[4.493, 9.283, 0.89], [8.255, 5.426, 10.124], [10.312, 5.67, 4.594], [3.472, 6.774, 1.594], [7.433, 8.184, 9.559], [4.35, 7.685, 4.361], [2.946, 10.314, 8.487], [5.221, 5.273, 3.254], [7.416, 1.382, 6.099], [3.621, 1.506, 0.235], [7.681, 6.342, 4.324], [7.379, 2.995, 9.949], [4.93, 8.618, 8.117], [0.596, 0.102, 4.734], [1.142, 5.717, 9.758], [0.045, 4.559, 1.55], [6.947, 3.727, 4.819], [9.379, 8.335, 4.739], [9.514, 2.595, 4.769], [8.797, 1.006, 8.726], [8.455, 0.868, 0.962], [5.413, 3.564, 7.509], [2.598, 9.315, 3.136], [5.245, 4.699, 0.526], [1.588, 2.844, 4.969], [9.317, 6.992, 2.03], [2.683, 5.278, 4.355], [10.223, 3.35, 9.388], [1.567, 7.781, 5.239], [5.012, 5.463, 5.944], [6.215, 0.312, 9.686], [7.689, 4.515, 2.071]], "O": [[3.576, 5.334, 8.44], [2.096, 3.474, 0.467], [3.109, 3.284, 2.655], [0.949, 1.038, 9.599], [2.743, 2.649, 8.472], [6.21, 7.107, 1.708], [8.356, 3.97, 7.613], [10.423, 9.818, 2.326], [10.45, 9.306, 7.054], [5.772, 1.124, 1.715], [1.992, 8.682, 0.549], [7.713, 1.222, 3.506], [7.353, 9.474, 2.429], [6.617, 9.374, 4.993], [7.283, 9.516, 7.379], [3.222, 9.635, 5.902], [4.29, 2.974, 4.998], [0.4, 1.868, 7.087], [8.316, 6.712, 7.404], [6.095, 6.008, 8.562], [5.142, 0.454, 6.793], [1.492, 5.435, 6.884], [10.198, 8.913, 9.795], [2.266, 7.632, 8.317], [1.606, 1.261, 2.196]], "Si": [[4.322, 6.049, 4.494], [9.257, 6.883, 3.83], [2.624, 1.238, 9.242], [7.712, 1.238, 10.019], [4.045, 9.825, 7.299], [2.053, 6.072, 8.388], [6.572, 10.472, 6.166], [2.653, 2.256, 1.453], [5.044, 5.24, 7.628], [5.009, 6.026, 1.654], [7.266, 0.595, 2.087], [2.939, 3.502, 4.297], [5.47, 3.763, 5.802], [0.711, 4.265, 10.473], [7.886, 2.246, 4.794], [6.322, 9.235, 8.79], [4.966, 0.333, 0.497], [1.349, 6.081, 5.259], [6.887, 5.007, 3.582], [10.259, 1.79, 8.633], [7.552, 6.659, 8.853], [8.639, 3.966, 9.182], [1.247, 10.357, 3.088], [6.838, 4.25, 0.553], [3.19, 8.498, 1.657], [3.014, 8.596, 4.678], [0.272, 8.951, 5.518], [0.347, 1.735, 5.366], [9.034, 5.437, 1.419]]}}, "structure_relaxed_by_dft": {"cubic_cell_side_angstrom": 10.479, "positions_angstrom": {"Mg": [[8.978, 9.337, 8.372], [6.013, 8.326, 3.371], [1.82, 3.378, 6.966], [7.016, 2.402, 7.751], [8.611, 5.114, 6.017], [3.578, 8.43, 9.605], [7.623, 7.874, 5.886], [8.927, 9.939, 3.662], [2.258, 5.256, 2.088], [10.44, 3.853, 3.589], [0.456, 7.497, 0.39], [1.203, 9.221, 8.573], [7.712, 8.102, 1.07], [4.094, 3.638, 9.597], [10.22, 10.453, 0.525]], "N": [[4.494, 9.277, 0.881], [8.254, 5.423, 10.125], [10.304, 5.656, 4.6], [3.462, 6.772, 1.586], [7.428, 8.18, 9.549], [4.349, 7.683, 4.358], [2.941, 10.312, 8.477], [5.221, 5.274, 3.253], [7.412, 1.383, 6.103], [3.626, 1.504, 0.227], [7.683, 6.337, 4.332], [7.374, 3.0, 9.933], [4.924, 8.607, 8.103], [0.604, 0.096, 4.734], [1.129, 5.72, 9.748], [0.057, 4.558, 1.55], [6.943, 3.726, 4.819], [9.379, 8.329, 4.753], [9.514, 2.582, 4.762], [8.795, 1.003, 8.725], [8.448, 0.891, 0.971], [5.403, 3.564, 7.517], [2.595, 9.312, 3.13], [5.242, 4.698, 0.528], [1.591, 2.842, 4.965], [9.319, 6.989, 2.038], [2.681, 5.274, 4.352], [10.219, 3.344, 9.385], [1.568, 7.772, 5.231], [5.008, 5.458, 5.942], [6.213, 0.309, 9.68], [7.687, 4.52, 2.069]], "O": [[3.574, 5.341, 8.447], [2.104, 3.475, 0.461], [3.112, 3.28, 2.649], [0.949, 1.033, 9.6], [2.735, 2.66, 8.475], [6.208, 7.105, 1.712], [8.359, 3.964, 7.596], [10.409, 9.808, 2.328], [10.459, 9.298, 7.066], [5.765, 1.122, 1.718], [1.992, 8.682, 0.531], [7.699, 1.215, 3.52], [7.357, 9.473, 2.422], [6.614, 9.371, 4.979], [7.279, 9.503, 7.368], [3.216, 9.639, 5.892], [4.289, 2.971, 4.997], [0.41, 1.861, 7.083], [8.326, 6.707, 7.401], [6.103, 6.002, 8.556], [5.139, 0.452, 6.793], [1.497, 5.423, 6.877], [10.171, 8.917, 9.813], [2.259, 7.634, 8.301], [1.601, 1.259, 2.18]], "Si": [[4.323, 6.047, 4.492], [9.258, 6.88, 3.839], [2.623, 1.239, 9.235], [7.712, 1.241, 10.016], [4.036, 9.818, 7.291], [2.046, 6.074, 8.384], [6.568, 10.467, 6.159], [2.66, 2.253, 1.446], [5.039, 5.243, 7.625], [5.001, 6.023, 1.654], [7.263, 0.603, 2.093], [2.939, 3.503, 4.293], [5.471, 3.754, 5.808], [0.713, 4.265, 10.464], [7.885, 2.249, 4.799], [6.312, 9.224, 8.782], [4.968, 0.329, 0.491], [1.347, 6.074, 5.253], [6.884, 5.009, 3.583], [10.257, 1.787, 8.627], [7.559, 6.653, 8.852], [8.64, 3.967, 9.169], [1.243, 10.351, 3.083], [6.838, 4.256, 0.549], [3.186, 8.498, 1.649], [3.012, 8.594, 4.67], [0.281, 8.946, 5.526], [0.353, 1.73, 5.36], [9.04, 5.43, 1.428]]}}, "run_times": ["melt and quench on the learned potential PET-MAD-S 1.6 (with VASP's single points, to correct its pressure), 6 runs (96 to 101 atoms): 7,048 to 7,451 s each on 4 vCPUs (AMD EPYC).", "r²SCAN+rVV10 relaxation in VASP, 6 runs (96 to 101 atoms): 152 to 350 s each on 16 vCPUs (AMD EPYC, Intel Xeon).", "r²SCAN response to a field in VASP, 4 runs (96 to 101 atoms): 487 to 848 s each on 16 vCPUs (AMD EPYC, Intel Xeon).", "r²SCAN+rVV10 force constants in VASP, 4 runs (96 to 101 atoms): 310 to 475 s each on 16 vCPUs (AMD EPYC, Intel Xeon).", "r²SCAN+rVV10 elastic constants in VASP, 6 runs (96 to 101 atoms): 675 to 917 s each on 16 vCPUs (AMD EPYC).", "HSE06 levels in VASP, 4 runs (96 to 101 atoms): 92 to 132 s each on 16 vCPUs (AMD EPYC).", "r²SCAN optical spectrum in VASP, 4 runs (96 to 101 atoms): 330 to 480 s each on 16 vCPUs (AMD EPYC)."]}